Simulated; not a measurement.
{"formula": "KTlGeF6", "space_group": "P312", "property": "refractive index and optical absorption", "method": {"name": "r²SCAN by independent particles, moved to HSE06's gap, without excitons, local fields, phonons or spin–orbit coupling", "program": "dft", "known_error": "In our tests on 54 crystals with direct gaps over 1.2 eV, it missed the refractive index measured below the gap by 3% on average, while Abbe numbers were about a quarter too high, and absorption near the edge was often only half the measured."}, "notes": ["If p, d or f levels of Tl form a band edge, spin–orbit coupling mixes them, which can shrink the spread between polarisations.", "The onsets share the error of HSE06's gap. In our tests on ten halides of Tl or Pb, HSE06 without spin–orbit coupling missed the measured gap by 0.3 eV on average, either way.", "In our tests on five halides of Tl or Pb, HSE06's gap with the coupling was 0.4 to 1.0 eV narrower than the measured one.", "The remaining notes are on the crystal's structure and ground state.", "Without spin–orbit coupling, the gap in r²SCAN of a halide of Tl or Pb is typically about 10% too narrow.", "With spin–orbit coupling a gap in r²SCAN is usually too narrow, so it needn't be nearer the real one than the gap without."], "caution": "Some of these results are doubtful; see the notes after them.", "structure": {"cell": {"a": 6.143, "c": 5.142}, "sites": [["K", "1a", 0, 0, 0], ["Tl", "1d", "1/3", "2/3", 0.5], ["Ge", "1e", "2/3", "1/3", 0], ["F", "6l", 0.4254, 0.091, 0.7992]], "relaxed_in": "r²SCAN", "starting_structure": "a calculated one from the Alexandria database"}, "values": {"refractive_index_at_long_wavelengths": 1.49, "electronic_permittivity": 2.21, "refractive_index_at_589_nm": 1.5, "birefringence_at_long_wavelengths": 0.008, "birefringence_at_589_nm": 0.008, "abbe_number": 48, "onset_of_direct_absorption_at_1_per_μm_eV": 6.47, "onset_above_band_gap_eV": 0.15, "onset_of_direct_absorption_at_10_per_μm_eV": 6.83, "direct_absorption_at_589_nm_per_μm": 0, "efficiency_of_an_ideal_solar_cell_0.5_μm_thick_by_direct_absorption_percent": 0.0}, "ground_state": {"method": "r²SCAN", "program": "dft", "energy_above_hull_meV_per_atom": 57, "magnetic_order": "none"}, "notes_on_the_results": {"notes": ["Every transition is moved up by 0.83 eV, which makes the least direct gap 6.45 eV, as in HSE06. The band gap in HSE06 is 6.32 eV, and without phonons nothing is absorbed between the two.", "The transition across r²SCAN's least direct gap, at A, is allowed: its Kane energy 2|p|²/m is 2.59 eV, as a mean over polarisations (0.00 across c and 7.8 along c).", "Some polarisation reaches 1 per μm at 6.45 eV, and at 6.80 eV all of them do, a spread of 0.35 eV. By axis, it is first reached at 6.80 eV across c and 6.45 eV along c.", "Up to 13 eV, the mean ε₂, smoothed by 0.1 eV, has peaks of 2.2 at 7.2 eV, 2.8 at 8.3 eV, 1.1 at 11.1 eV and 0.80 at 12.4 eV.", "Spin–orbit coupling, which is left out, narrows the least direct gap by 0.23 eV, and may move the onsets by as much."]}, "run_times": {"this_property": ["HSE06 single point with band energies (9 atoms, 36 k-points, bands at 3 k-points): 12 s on 16 vCPUs (Intel Xeon).", "r²SCAN single point with independent-particle optics (9 atoms, 150 k-points, 75 bands, k·p interpolation between the k-points): 41 s on 4 vCPUs (Intel Xeon).", "r²SCAN single point with independent-particle optics (9 atoms, 150 k-points, 1 k-point for the optics, 23 empty bands): 16 s on 4 vCPUs (Intel Xeon).", "Together these used 7.0 vCPU-minutes."]}}